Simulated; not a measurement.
{"title": "Selective deposition: MoF₆ [molybdenum hexafluoride] on a layer of the inhibitor pyridine on bare W(110)", "layer": {"each_molecule_binds_by": "pyridine → C₅H₄N* + ½ H₂", "molecules_in_the_full_cell": 7, "molecules_per_nm2": 4.7, "note": "The layer is taken as given here, whether or not it would form and last at a process's temperature."}, "notation": "A star marks what is bound to the surface, and an inhibitor's group is written as its formula in square brackets.", "series": [{"series": "Selective deposition: MoF₆ [molybdenum hexafluoride] on a layer of pyridine on each surface", "what_changes": "the surface"}, {"series": "Selective deposition: each precursor on a layer of pyridine on bare W(110)", "what_changes": "the precursor"}, {"series": "Selective deposition: MoF₆ [molybdenum hexafluoride] on a layer of each inhibitor on bare W(110)", "what_changes": "the inhibitor"}], "method": {"slab": "The slab was cut from the bulk crystal, with 4 atomic layers. The lowest 2 are held at the bulk's places. Its pattern was then repeated in a wider cell. Learned potentials proposed the layer's packing. For this record DFT relaxed all but the 42 held atoms of the slab's 154 (W₈₄C₃₅H₂₈N₇), in a periodic cell of 12.94 by 12.94 Å at 118° (1.48 nm²) that is 27.5 Å high. Those atoms and that height are the full layer's.", "dft": "Plane-wave PAW DFT, with a cutoff of 570 eV (around which the plane waves fade out), a 2×2 mesh of k-points shifted from Γ by 0.5 and 0.5 of a step, Gaussian smearing of 0.2 eV and a dipole correction. Each gas is one molecule in a box, at the same cutoff. Structures were converged on r²SCAN+rVV10's own forces, to 0.05 eV/Å, or at worst 0.1, unless a doubt says otherwise, by our optimiser, in which a learned potential only chooses the next point. Each energy is then a single point with a search for lower electronic states, magnetic ones included. The values in optB88-vdW and rev-vdW-DF2 are such single points on r²SCAN+rVV10's structures, and not those methods' own minima or saddles.", "search": "The structures were proposed by the potential PET-MAD (PET-MAD-S 1.6, learned from r²SCAN without spin), with D3(BJ) added. For binding, the whole precursor was dropped on the layer from up to 32 starts, and the lowest were briefly annealed with the layer. A reaction's own start counts as bound too, unless the potential's way in to it has a hump that would hinder it. A lower start behind such a hump is noted, or listed as a reaction if it binds by over 1.8 eV. Each search's energies count from the lowest, in DFT, of a few forms of the layer alone, among them any lower one that it had itself made. These reactions were searched, unless a note says otherwise: the sort that is fastest on the clean face and up to two others, at the roomiest places that the layer leaves, and the likeliest of a few sorts of attack on the inhibitor. For each, the precursor was lowered into the layer from up to 32 starts, held with its bonds half made, and annealed. The lowest structures were climbed to saddles, or scanned along those bonds. Where the top was low, the precursor was also drawn back out by stages, to look for a higher point on its way in. DFT then converged the best path's top and its products, but didn't follow the path between them. A saddle has a negative curvature in DFT along the reacting bonds, and may have soft unstable motions besides. Where none was reached, the top is a structure that springs held, without the springs' energy, which can lie above or below the true saddle. Where the way in has a top too, the values are for the one whose free energy at 500 K is estimated to be higher, and each rate takes whichever is higher by its own method and temperature. A second learned potential also annealed some of the best structures, and its structure is used where DFT found that clearly lower. A lower pose or path, or another reaction altogether, may exist.", "warnings": "The optimiser's points go through the program's interface for dynamics, which can warn of a trajectory's energy whenever the search jumps to an unrelated structure. A real change of electronic state at a given structure shows against its single point, and is then listed as a doubt.", "states": "All of these are r²SCAN+rVV10's, unless a key names another method. An atom's number is its place in the cell, and a bonded neighbour is any atom within about 1.3 times the sum of the covalent radii, which at a saddle can be a mere contact. Energies count from the surface before the step, with any arriving gas far away. Atoms' moments are Hirshfeld's. The dipole is the whole cell's, and is positive where its positive end is on top. The room above a site is the mean distance to the inhibitors' nearest heavy atom from points 1.5, 3 and 4.5 Å above it, each counted up to 6 Å. Positions are those of the precursor and the atoms that hold it, with the vacuum along +z.", "rates": "Rates are by transition-state theory, from each named method's energies on r²SCAN+rVV10's structures, with a value for each temperature. The spread is the range of the methods' logarithms. rev-vdW-DF2 and optB88-vdW are close kin, so their agreement shows little. Gases are ideal, with their translation, rigid rotation, symmetry number and spin. Estimated vibrations come from a rule of ours, which turns a gas's rigid motions into soft vibrations and is fitted to calculated ones, so their prefactors are only typical ones. On 919 calculated states, most of them outside that fit, it misses the free energy's thermal part by 12% on average (about 13-fold in a rate at 280 °C), and by far more with bulky ligands, so it's shifted to match a like calculated state where there is one. Every site is taken to cover 0.2 nm², to match the calculated one, to ignore its neighbours and to trap each molecule that strikes it while it's empty. Desorption follows from that by detailed balance. “At once” marks a constant over kT/h, about 10¹³ s⁻¹, where this theory fails and no spread is given. A reaction's rate is how fast an unreacted site is converted for good, if that were its only reaction. A product can fall back until its by-product leaves, or until a further step uses it up, which is assumed to take a second. Only the time that a site spends unreacted is counted, so a rate can exceed that step's. The rate includes the wait for a molecule, so it can't exceed the collisions, and methods that all reach that limit may still differ on the barrier. Tunnelling, other conformers and a weakly bound molecule's free gliding are left out, so the spread isn't the whole error. These are single steps on an ideal face, and not rates of growth. An unbonded top on the way in has a loose molecule's estimate, plus 0.14 eV at 500 K, which is the mean excess of six such tops' own vibrations on oxides."}, "known_errors": ["This method's transition states missed our check against measurements: r²SCAN+rVV10 put 18 of 19, mostly of small molecules on silicon and metals, lower against the gas than experiments do, and was off by 0.38 eV on average (76% of their mean size, or 3.7 decades in a rate at 250 °C), and rev-vdW-DF2 by 0.30 eV (59%). A second check judged r²SCAN+rVV10's mean errors by pass marks that we fixed beforehand. Its measurements are mostly of small molecules, and its desorptions mostly of weakly bound ones, near 200 K. The 55 free-energy barriers to desorption from metals were 22% off, mostly too high, which passes, but is no better than guessing one value for all (rev-vdW-DF2 was 30% off, mostly too low, and misses). Without Au and Ag r²SCAN+rVV10's error is 32%, which would miss. The 31 on bare oxides and graphite were 18% off, which passes (rev-vdW-DF2 was 29% off, and misses). The 20 prefactors of desorption were 1.5 decades off, mostly too high, which only just passes, but is no better than guessing one value for all. The 16 free-energy barriers to a first reaction on metals were 26% off, mostly too low, which misses (rev-vdW-DF2 was 26% off, mostly too low, and misses). The 14 free-energy barriers to a layer's decomposition on metals were 51% off, mostly too high, which misses, and is no better than guessing one value for all (rev-vdW-DF2 was 50% off, and misses). The worst was four times too high, in a perfect layer that left its fragments no free site, and 3 more layers gave no value. The 10 chances that a precursor reacts at a collision were 4.2 decades off, too high in 8, which misses, and is no better than guessing one value for all (rev-vdW-DF2 was 4.0 decades off, too high in 8, and misses). About half of those references are our estimates from the dose that saturates a face, whereas the calculation is for its best site. The 12 chances that H₂ or CH₄ reacts at a collision with a metal were 1.6 decades off, too high in 12, which passes (rev-vdW-DF2 was 1.0 decades off, too high in 10, and passes). The 43 full layers' densities were 27% off, which misses. On metals the outcome was right for 42 of 43 molecules that react on heating, and 18 of 27 that leave whole, which misses. Another 5 of its slowest cases hadn't ended. No rate was checked for a precursor of Mo, Ru or Hf, on a native oxide, or for any precursor on a layer.", "The layer is one packing in a small periodic cell, on an ideal slab, and a missing molecule repeats in every cell. A real layer has a range of gaps, and boundaries and dirt, and can spread aside to make room. A co-reactant can also change it, as by hydrolysing a silane's remaining ligands. So these numbers don't say whether a real film grows. No barrier in a layer has been checked against a measurement.", "Forty cases on layers were searched again, from another seed and with twice the effort. In r²SCAN+rVV10, 76 bound states moved by 0.06 eV on average (5% of the binding), and three were lower by 0.2 to 0.9 eV. 126 reactions' tops moved by 0.15 eV (13% of their mean distance from the gas's level): 12 were lower by 0.2 to 1.3 eV, and 14 higher by 0.2 to 1.0. So the fastest rate at 250 °C moved over a hundredfold on 17 of 75 faces. Both searches share their potentials and their rules for sites, and can miss the same path.", "Outside the rates, energies are electronic ones, extrapolated to no smearing, with no zero-point, thermal or entropy terms and no spin–orbit coupling. They hold for this slab and coverage, and the slab's size wasn't varied for this case.", "These are calculated steps on ideal slabs, and no forecast of whether or where a film grows, even where the methods agree. A rule that we built on such steps called 22 of 50 published cases of selective deposition rightly (44%), where always saying “no selectivity” gets 25."], "on_the_full_layer": {"the_layer_alone": {"room_above_the_roomiest_site_Å": 2.3, "work_function_eV": 2.75, "dipole_e_Å": 1.88}, "binding": {"doubts": ["Some of these results are doubtful; see the notes after them."], "value": {"quantity": "adsorption energy of the whole precursor, which is negative where it binds", "eV": {"r²SCAN+rVV10": -2.16, "optB88-vdW": -2.03, "rev-vdW-DF2": -1.77}, "agreement": "The slab's 3 methods with dispersion agree on the sign, and span 0.39 eV, or 18% of r²SCAN+rVV10's value."}, "held_by": "the charge that it has traded with the surface, with no bond or hydrogen bond, going by distances", "shortest_distances_Å": {"its F to an inhibitor's H": 2.13}, "height_of_its_Mo_above_the_undisturbed_layer's_highest_heavy_atom_Å": 2.3, "bader_charge_of_the_bound_molecule_e": -0.98, "notes_on_the_results": {"doubts": ["The bound precursor is partly or wholly an ion, with no bond to the face or the layer. Such ions repel, so this binding holds only for about one to a cell, and doesn't show that they would fill the sites. No hybrid checked that transfer of charge, which semilocal functionals tend to overstate."]}}, "reactions": [{"sort": "scission of its Mo–F bond", "equation": "MoF₆ → MoF₅* + F*"}, {"sort": "an attack at the N that anchors the inhibitor, with a ligand going to the face's W", "equation": "[C₅H₄N]* + MoF₆ → F* + [C₅H₄N]MoF₅*"}], "not_searched": ["The clean face's reaction MoF₆ → MoF₄* + F* + F* wasn't searched here."], "note_on_the_rates": "They have each molecule wait as the bound ion, whose coverage isn't known. For the gas meeting an empty site, which is an upper limit, the fastest has a log10 rate of 1.2 per site per second at 250 °C in r²SCAN+rVV10.", "rates": {"celsius": [250, 400, 550], "gas_pressure_Pa": 10, "log10_collisions_with_a_site_per_second": [4.2, 4.1, 4.1], "the_whole_molecule": {"vibrations": "estimated", "entropy_of_adsorption_J_per_mol_K_at_400_C_and_1_bar": -142, "desorption": {"log10_prefactor_per_second_at_400_C": 15.3, "arrhenius_activation_energy_eV_at_400_C": {"r²SCAN+rVV10": 2.02, "rev-vdW-DF2": 1.62, "optB88-vdW": 1.88}, "log10_rate_constant_per_second": {"r²SCAN+rVV10": [-4.2, 0.2, 2.9], "rev-vdW-DF2": [-0.3, 3.2, 5.4], "optB88-vdW": [-2.8, 1.2, 3.8], "spread": [3.9, 3.0, 2.5]}}, "log10_share_of_sites_taken_if_it_did_not_react": {"r²SCAN+rVV10": [0.0, 0.0, 0.0], "rev-vdW-DF2": [0.0, 0.0, -1.3], "optB88-vdW": [0.0, 0.0, -0.2], "spread": [0.0, 0.0, 1.3]}}, "reactions": [{"equation": "MoF₆ → MoF₅* + F*"}, {"equation": "[C₅H₄N]* + MoF₆ → F* + [C₅H₄N]MoF₅*, where the inhibitor's group is in square brackets", "note": "Its energy rises all the way to its products, with no transition state. By r²SCAN+rVV10 at 250 °C its product mostly falls back, so its rate rests on the assumed further step, and would be higher if that is quicker.", "vibrations": "estimated", "log10_rate_per_site_per_second_if_it_were_the_only_reaction": {"r²SCAN+rVV10": [-9.4, -7.6, -6.5], "rev-vdW-DF2": [-12.6, -10.1, -9.7], "optB88-vdW": [-10.5, -8.4, -7.3], "spread": [3.2, 2.5, 3.2]}}]}}, "on_the_layer_with_one_molecule_missing": {"the_layer_alone": {"room_above_the_roomiest_site_Å": 2.8, "work_function_eV": 2.87, "dipole_e_Å": 1.78}, "binding": {"doubts": ["Some of these results are doubtful; see the notes after them."], "value": {"quantity": "adsorption energy of the whole precursor, which is negative where it binds", "eV": {"r²SCAN+rVV10": -1.97, "optB88-vdW": -1.87, "rev-vdW-DF2": -1.6}, "agreement": "The slab's 3 methods with dispersion agree on the sign, and span 0.37 eV, or 19% of r²SCAN+rVV10's value."}, "held_by": "the charge that it has traded with the surface, with no bond or hydrogen bond, going by distances", "shortest_distances_Å": {"its F to an inhibitor's H": 2.19}, "height_of_its_Mo_above_the_undisturbed_layer's_highest_heavy_atom_Å": 1.4, "bader_charge_of_the_bound_molecule_e": -0.95, "notes_on_the_results": {"doubts": ["The bound precursor is partly or wholly an ion, with no bond to the face or the layer. Such ions repel, so this binding holds only for about one to a cell, and doesn't show that they would fill the sites. No hybrid checked that transfer of charge, which semilocal functionals tend to overstate.", "The search took the layer to a lower form. Relaxed alone in r²SCAN+rVV10, it lies 0.38 eV lower for the bound precursor, and that energy counts from it. No barrier to the layer's change was calculated."]}}, "reactions": [{"sort": "scission of its Mo–F bond", "equation": "MoF₆ → MoF₅* + F*"}, {"sort": "the precursor's entry between the inhibitors, where it reacted as DFT relaxed it", "equation": "MoF₆ → its products* (Mo–F parted), between the inhibitors"}], "not_searched": ["No further reaction was searched, since in the learned potential the precursor reacts freely with the face itself."], "rates": {"celsius": [250, 400, 550], "gas_pressure_Pa": 10, "log10_collisions_with_a_site_per_second": [4.2, 4.1, 4.1], "the_whole_molecule": {"vibrations": "estimated", "entropy_of_adsorption_J_per_mol_K_at_400_C_and_1_bar": -142, "desorption": {"log10_prefactor_per_second_at_400_C": 15.3, "arrhenius_activation_energy_eV_at_400_C": {"r²SCAN+rVV10": 1.83, "rev-vdW-DF2": 1.46, "optB88-vdW": 1.72}, "log10_rate_constant_per_second": {"r²SCAN+rVV10": [-2.3, 1.6, 4.1], "rev-vdW-DF2": [1.2, 4.4, 6.4], "optB88-vdW": [-1.3, 2.4, 4.8], "spread": [3.5, 2.8, 2.3]}}, "log10_share_of_sites_taken_if_it_did_not_react": {"r²SCAN+rVV10": [0.0, 0.0, -0.3], "rev-vdW-DF2": [0.0, -0.4, -2.3], "optB88-vdW": [0.0, 0.0, -0.7], "spread": [0.0, 0.4, 2.0]}}, "reactions": [{"equation": "MoF₆ → MoF₅* + F*"}, {"equation": "MoF₆ → its products* (Mo–F parted), between the inhibitors"}]}}, "run_times": ["annealing of the layer with the learned potential PET-MAD and D3(BJ), 2 runs (144 to 154 atoms): 564 to 697 s each on 16 vCPUs (AMD EPYC).", "search for the precursor's poses on the layer with the learned potential PET-MAD and D3(BJ), 2 runs (151 to 161 atoms): 792 to 895 s each on 16 vCPUs (AMD EPYC).", "search for the precursor's reaction in the layer with the learned potential PET-MAD and D3(BJ), 3 runs (151 to 161 atoms): 2,795 to 3,456 s each on 16 vCPUs (Intel Xeon).", "r²SCAN+rVV10 relaxation of a molecule in the DFT code, with the learned potential PET-MAD choosing the steps (7 atoms): 32 s on 8 vCPUs (AMD EPYC).", "r²SCAN+rVV10 single point of a molecule in the DFT code, with a search for lower electronic states (7 atoms): 32 s on 8 vCPUs (AMD EPYC).", "r²SCAN+rVV10 relaxation, with the learned potential PET-MAD choosing the steps, 15 runs (144 to 161 atoms): 172 to 2,071 s each on 16 vCPUs (AMD EPYC, Intel Xeon).", "anneals by molecular dynamics, and relaxations with a learned potential, and not DFT, 7 runs (151 to 161 atoms): 155 to 184 s each on one shared H100.", "r²SCAN+rVV10 single point, with a search for lower electronic states, 17 runs (144 to 161 atoms): 1,071 to 7,130 s each on 16 vCPUs (AMD EPYC, Intel Xeon).", "r²SCAN+rVV10 relaxation, with the learned potential PET-MAD choosing the steps, 4 runs (151 to 161 atoms): 454 to 6,007 s each on 32 vCPUs (AMD EPYC, Intel Xeon).", "r²SCAN+rVV10 single point, with a search for lower electronic states, 7 runs (151 to 161 atoms): 595 to 4,410 s each on 32 vCPUs (AMD EPYC, Intel Xeon).", "r²SCAN+rVV10 search for a saddle in the DFT code, with the learned potential PET-MAD choosing the steps, 5 runs (151 to 161 atoms): 731 to 5,211 s each on 16 vCPUs (AMD EPYC, Intel Xeon).", "r²SCAN+rVV10 held relaxation, with the learned potential PET-MAD choosing the steps, 2 runs (151 to 161 atoms): 665 to 1,919 s each on 16 vCPUs (Intel Xeon).", "r²SCAN+rVV10 held relaxation, with the learned potential PET-MAD choosing the steps, 2 runs (151 to 161 atoms): 1,437 to 2,481 s each on 32 vCPUs (AMD EPYC, Intel Xeon).", "r²SCAN+rVV10 search for a saddle in the DFT code, with the learned potential PET-MAD choosing the steps (161 atoms): 3,197 s on 32 vCPUs (Intel Xeon).", "rev-vdW-DF2 single point, with a search for lower electronic states, 9 runs (144 to 161 atoms): 448 to 1,450 s each on 16 vCPUs (AMD EPYC, Intel Xeon).", "optB88-vdW single point, with a search for lower electronic states, 9 runs (144 to 161 atoms): 419 to 2,884 s each on 16 vCPUs (AMD EPYC, Intel Xeon).", "rev-vdW-DF2 single point of a molecule in the DFT code, with a search for lower electronic states (7 atoms): 16 s on 8 vCPUs (AMD EPYC).", "optB88-vdW single point of a molecule in the DFT code, with a search for lower electronic states (7 atoms): 19 s on 8 vCPUs (AMD EPYC).", "rev-vdW-DF2 single point, with a search for lower electronic states, 8 runs (151 to 161 atoms): 259 to 1,239 s each on 32 vCPUs (AMD EPYC, Intel Xeon).", "optB88-vdW single point, with a search for lower electronic states, 8 runs (151 to 161 atoms): 290 to 1,168 s each on 32 vCPUs (AMD EPYC, Intel Xeon)."]}